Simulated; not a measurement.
{"step": "Co(CO)3(NO)* → Co(CO)3* + NO*", "covered_by": "H*, 4 in the cell, or 4.4 a nm²", "face": "CoAl(110)", "about": "Part of a network of reactions for the thermal atomic layer deposition of CoAl on itself. The slab was cut from the crystal at rev-vdW-DF2's lattice (a = 2.839 Å), and is 6.2 Å thick, with its lowest 50% of atoms held and Al and Co outermost. It's the face that NiAl and RhAl have lowest in rev-vdW-DF2, and its surface energy is 5% above that of CoAl's own lowest, (210), at the middle of the film's range of chemical potentials. In rev-vdW-DF2's tests of this slab with Cl, CO and an adatom, a finer k-mesh than the energies' moved an energy of adsorption by up to 0.02 eV (0.8%), a wider cell (where the site was the same) by 0.006 eV (0.3%), and more held layers by 0.04 eV (1.9%), where the percentages are of those energies' mean size. The clean slab has no moment in rev-vdW-DF2, but r²SCAN+rVV10 has a magnetic state that is 41 meV an atom lower, which isn't used.", "method": "Plane-wave PAW DFT in our DFT code. rev-vdW-DF2 made the structures and vibrations, from starts that learned potentials proposed, and r²SCAN+rVV10, optB88-vdW and RPBE are single points on those structures. optB88-vdW is close kin to rev-vdW-DF2, so their agreement shows little. RPBE has no dispersion, so it binds large fragments too weakly, to the slab and to each other. A star marks what is adsorbed. Energies are electronic, with no zero-point energy unless they say so. PET-MAD ran with D3 dispersion. The slab is Al32Co32, with its lowest 32 atoms held, in a cell of 0.91 nm² by 25 Å, with a dipole correction. Its k-mesh is 2×2 shifted for structures and 3×3 shifted for energies, which are extrapolated from a Gaussian smearing of 0.2 eV. Each energy had a search for lower electronic states. rev-vdW-DF2's also tested for a magnet, and the other methods have spin only where it found one. In a bond or a structure the slab's atoms are marked (s) and the layer's (l), and z is from the slab's highest atom under the layer alone. Atoms count as bonded within 1.22 times the sum of their covalent radii plus 0.1 Å, and hollows of different stacking aren't told apart. Wavenumbers are with the slab held still, so by the reduced mass the stretch of a bond to one of its atoms is too low, by up to about half where that atom is much the lighter. The layer is held still too, so the stretch of a heavy atom's bond to one of its light atoms can be several times too low. The layer's copies are spectators, and whatever the equation names is added to them. Every structure has that same count, which stay whole on the slab but are arranged anew, and its energy is taken against the layer alone, as its own search arranged it, which needn't be the lowest way. What is added can squeeze the spectators into the rest of a small cell, which can cost more than on a wide face at this coverage. Only a metal atom that is added, bare or in a complex, may bond to spectators, and not if one of its ligands is their like. Any other bond to one counts as another species, and so as another step. Whether such a layer would form, or last at a process's temperature, isn't tested here. Each reactant and product is at its lowest found, in a cell of its own with the whole layer. But Co(CO)3(NO)* was sought by landing the free molecule, so a lower form may lie behind a barrier. A path may pass through such a form, and the values still count from the given one.", "the_layer_alone_in_rev-vdW-DF2": {"copies_by_their_bonds": {"H to 2 Co": 4}}, "search": "The learned potential PET-MAD began 18 scans and 40 guesses with the bonds half made, tried tops in 64 further arrangements of the spectators, and refined the lowest. DFT tried 2 of its lowest paths, and a lower one may exist. Moves between sites, of the spectators too, are taken to be faster than the step.", "known_errors": ["Against 15 barriers of small molecules on Ru, Rh, Ir and NiAl, derived from measurements (three are those of functionals that match molecular beams, one of them RPBE), the mean absolute error was 0.41 eV (46% of the mean size) in rev-vdW-DF2, 0.50 (55%) in r²SCAN+rVV10, 0.35 (39%) in optB88-vdW and 0.16 (18%) in RPBE. On average rev-vdW-DF2 put the 7 from the gas 0.56 eV (77%) too low, the 5 splittings on the surface 0.29 eV (31%) too low and the 3 recombinations 0.28 eV (22%) too high. In rev-vdW-DF2, 29 differences between them of over 0.2 eV (0.87 on average) were 58% off, and 86% had the right sign. So rev-vdW-DF2 missed our pass mark (0.2 eV and 25%, with differences under 50% off and 85% right in sign). RPBE met it. Trends between faces are barely tested. No measured case had a halogen, a precursor or a large ligand, or was on Mo or a silicide.", "In all 26 whole reactions that were checked against tabulated enthalpies (of metal halides, carbonyls and RuO₄), all four methods put the way from the gaseous precursor to the film too far uphill, by a mean 1.6 to 1.9 eV a molecule (47% to 57% of the mean size). Their spread doesn't show this error, and how it's shared among the steps is unknown.", "That check is of clean faces. Among spectators only two values were checked, water's binding among O on Ru and CO's barrier to burning among O on Rh (with 0.44 of a layer, against the measured 0.5), and the mean absolute error was 0.18 eV (20% of the mean size) in rev-vdW-DF2, 0.33 (37%) in r²SCAN+rVV10, 0.18 (21%) in optB88-vdW and 0.27 (30%) in RPBE. These are too few for a pass.", "A lower arrangement may exist. A fragment that is no step's reactant has seldom had such a start.", "Of 161 random states and tops on covered faces, a search twice as long from another seed found one lower by over 0.1 eV for 29 (18%), by 1.12 eV at most, and only a higher one for 25. It found one for 1 of the 2 that had none.", "In 14 random cases with no spin in the narrower cells, VASP's r²SCAN+rVV10 gave the saddles' heights over their two ends within 0.008 eV of this program's on average (1.0% of their mean size), and 0.04 eV at worst."], "outcome": "The top is a saddle that was converged on DFT's forces, with a negative curvature along its mode. DFT relaxations from its two sides gave the structures before and after it. Those could stop at 0.05 eV/Å, so either may be a shelf and no true minimum.", "top_above_the_reactants_eV": {"covered": {"rev-vdW-DF2": 0.72, "r²SCAN+rVV10": 1.02, "optB88-vdW": 0.82, "RPBE": 0.65, "range": "0.37 eV, 46% of their mean size (0.30 eV without RPBE)"}, "clean": {"rev-vdW-DF2": 0.12, "r²SCAN+rVV10": 0.08, "optB88-vdW": 0.14, "RPBE": 0.07}}, "top_above_the_free_molecule_eV": {"covered": {"rev-vdW-DF2": -2.1, "r²SCAN+rVV10": -2.4, "optB88-vdW": -2.08, "RPBE": -0.45, "range": "1.95 eV, 111% of their mean size (0.32 eV without RPBE)", "signs": "agree"}, "clean": {"rev-vdW-DF2": -2.73, "r²SCAN+rVV10": -3.12, "optB88-vdW": -2.73, "RPBE": -1.03}}, "rise_of_the_top_from_the_clean_face_eV": {"rev-vdW-DF2": 0.63, "r²SCAN+rVV10": 0.72, "optB88-vdW": 0.65, "RPBE": 0.58, "range": "0.14 eV, 22% of their mean size (0.09 eV without RPBE)", "signs": "agree"}, "entrance": "PET-MAD pressed the molecule through the layer onto the slab and lifted it off in several ways, and DFT relaxed only the highest point of the lowest one or two, with the height of its centre held and springs that keep its bonds from stretching far, which can raise it. A point whose layer then moved by over 0.8 Å is passed over, so the easiest way in may be lower. It lay 3.8 Å from the slab, and at -0.32 eV against the free molecule in rev-vdW-DF2. So no clear barrier over the gas was seen, but the potential may hide one further in.", "rates": {"about": "By transition-state theory, at kT/h over the highest in free energy of the top and the two sides, with no tunnelling, diffusion or count of equivalent paths. Where two fragments meet, a constant is per site, and is to be multiplied by both coverages. The adsorbate's atoms vibrate harmonically on a rigid slab, with imaginary modes and those under 50 cm⁻¹ raised to that, which understates the entropy of what is loosely bound. They leave out the layer's own vibrations and the entropy of its arrangements. The products apart have no energy here, so no rise to them is counted.", "°C": [200, 300, 400], "forward": {"rev-vdW-DF2_zero_point_change_to_the_top_eV": -0.05, "rev-vdW-DF2_prefactor_over_the_top_at_300_°C_per_s": "1.4e+13", "log10_rate_constant_per_s": {"rev-vdW-DF2": [5.9, 7.2, 8.1], "r²SCAN+rVV10": [2.7, 4.6, 5.9], "optB88-vdW": [4.8, 6.3, 7.4], "RPBE": [6.6, 7.8, 8.7], "range": [3.9, 3.2, 2.8], "range_without_RPBE": [3.2, 2.6, 2.2]}}, "from_the_gas": {"about": "Of an ideal gas that is trapped at every collision, and then either leaves or takes this step, on 15 sites a nm². It assumes a free way to where the path begins, which may be a ready hole in the layer, so the real chance may be orders of magnitude lower.", "collisions_per_site_and_s_at_10_Pa": [6100.0, 5600.0, 5100.0], "log10_chance_per_collision_if_the_way_in_is_free": {"rev-vdW-DF2": [0.0, 0.0, 0.0], "r²SCAN+rVV10": [0.0, 0.0, 0.0], "optB88-vdW": [0.0, 0.0, 0.0], "RPBE": [-0.9, -1.6, -2.1], "range": [0.9, 1.6, 2.1], "range_without_RPBE": [0.0, 0.0, 0.0]}}}, "in_rev-vdW-DF2": {"apart": {"Co(CO)3(NO)*": "Co to 1 Al and 1 Co; C to 1 Co; N to 2 Al and 1 Co; O to 1 Al and 1 Co"}, "along_the_path": {"before": {"eV_against_the_top_on_the_structures_mesh": -0.44, "parting_Co1–N8_Å": 1.94, "bonded": "Co to 2 Al and 2 Co; C to 1 Co; N to 1 Al and 1 Co; O to 1 Al and 1 Co"}, "top": {"eV_against_the_top_on_the_structures_mesh": 0.0, "parting_Co1–N8_Å": 2.88, "bonded": "Co to 2 Al and 2 Co; C to 1 Co; N to 2 Al and 2 Co; O to 1 Al"}, "after": {"eV_against_the_top_on_the_structures_mesh": -0.25, "parting_Co1–N8_Å": 3.01, "bonded": "Co to 2 Al and 2 Co; C to 1 Co; N to 1 Al and 2 Co; O to 1 Al"}}, "at_the_top": {"bonds_to_the_slab_Å": {"Co1–Co(s)": [2.44, 2.5], "Co1–Al(s)": [2.62, 2.65], "C2–Co(s)": [1.89], "N8–Co(s)": [1.8, 1.88], "N8–Al(s)": [2.23, 2.41], "O9–Al(s)": [1.91]}, "own_bonds_Å": {"Co1–C2": 1.87, "C2–O3": 1.18, "Co1–C4": 1.77, "C4–O5": 1.15, "Co1–C6": 1.77, "C6–O7": 1.15, "N8–O9": 1.38}, "bader_charge_e": -2.05, "bader_charges_e": {"Co1": 0.15, "C2": 0.69, "O3": -1.1, "C4": 0.88, "O5": -1.1, "C6": 0.89, "O7": -1.1, "N8": -0.59, "O9": -0.77}, "work_function_eV": {"the_layer_alone": 4.97, "with_it": 5.7}, "wavenumbers_cm-1": "161i 33 47 55 68 85 101 110 164 197 234 342 352 359 361 383 438 447 455 482 492 509 534 850 1776 1973 2006", "to_the_nearest_spectators_Å": ["O9–H(l) 2.74", "O9–H(l) 3.18", "C6–H(l) 3.25"], "structure_Å": "Co1 0.00 0.00 1.80; C2 1.04 1.55 1.81; O3 1.48 2.26 2.66; C4 -1.31 0.44 2.92; O5 -2.11 0.68 3.72; C6 0.95 -1.01 2.90; O7 1.52 -1.64 3.69; N8 -1.69 -2.22 1.09; O9 -0.98 -3.24 1.68; Al(s) -1.62 1.20 0.09; Al(s) 1.60 -1.10 0.05; Co(s) 0.92 1.29 -0.05; Co(s) -0.89 -1.22 -0.19; Al(s) -3.33 -1.14 0.01; Al(s) 0.11 -3.50 0.14; Co(s) -2.47 -3.43 -0.12; H(l) -3.04 -4.85 0.87; H(l) 1.76 -4.63 0.85; H(l) 3.16 -2.19 0.84"}}, "notes": ["The clean face's top is no saddle."], "doubts": ["Some of these results are doubtful; see the notes after them."], "notes_on_the_results": {"doubts": ["In rev-vdW-DF2 3 of 6 starts of Co(CO)3(NO)* on the clean face didn't stay as they were. The lowest of those became CoN(CO)3* + O*, 1.91 eV below the given state, which may be short-lived.", "The top had the program's warning on its electronic state: unconfirmed nonmagnetic state.", "The clean face's top had the program's warning on its electronic state: unconfirmed nonmagnetic state."]}, "run_times": ["a search for a fragment's layers with the learned potential PET-MAD (85 atoms): 1,610 s on 16 vCPUs (AMD EPYC).", "anneals by molecular dynamics, and relaxations with a learned potential, and not DFT (68 atoms): 84 s on one shared H100.", "relaxations with a learned potential, and not DFT (68 atoms): 1 s on one shared H100.", "rev-vdW-DF2 relaxation of a slab in our DFT code, 5 runs (68 atoms): 30 to 66 s each on 16 vCPUs (AMD EPYC).", "rev-vdW-DF2 single point on a slab in our DFT code, with a search for lower electronic states, 4 runs (68 to 77 atoms): 14 to 672 s each on 16 vCPUs (AMD EPYC, Intel Xeon).", "a search for a fragment's poses with the learned potential PET-MAD (73 atoms): 1,857 s on 16 vCPUs (AMD EPYC).", "a search for a step's saddles with the learned potential PET-MAD, 2 runs (73 to 77 atoms): 1,372 to 2,130 s each on 16 vCPUs (AMD EPYC, Intel Xeon).", "a search for a fragment's poses among spectators with the learned potential PET-MAD (77 atoms): 553 s on 16 vCPUs (Intel Xeon).", "rev-vdW-DF2 search for a saddle and its ends in our DFT code, with the learned potential PET-MAD choosing the steps (77 atoms): 435 s on 16 vCPUs (AMD EPYC).", "r²SCAN+rVV10 single point on a slab in our DFT code, with a search for lower electronic states, 2 runs (68 to 77 atoms): 186 to 240 s each on 16 vCPUs (Intel Xeon).", "optB88-vdW single point on a slab in our DFT code, with a search for lower electronic states, 2 runs (68 to 77 atoms): 32 to 73 s each on 16 vCPUs (AMD EPYC, Intel Xeon).", "RPBE single point on a slab in our DFT code, with a search for lower electronic states, 2 runs (68 to 77 atoms): 25 to 36 s each on 16 vCPUs (AMD EPYC, Intel Xeon).", "rev-vdW-DF2 force constants of an adsorbate by finite differences in our DFT code, 2 runs (77 atoms): 241 to 466 s each on 16 vCPUs (Intel Xeon)."]}